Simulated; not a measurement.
{"what": "The passage of one K atom through monolayer GaSe with no defect.", "series": ["Metals through monolayer GaSe with no defect (the metal changes)", "K through openings in monolayer GaSe (the opening changes)", "K through sheets with no defect (the sheet changes)"], "method": "Plane-wave PAW DFT in our DFT code, with a smooth cutoff about 450 eV, Gaussian smearing of 0.01 eV, a dipole correction and a search for lower electronic states at each minimum and top. Structures, and every value that names no other method, are from r²SCAN+rVV10 on Γ alone, at its own lattice constant. The values of HSE06+rVV10, rev-vdW-DF2, RPBE are single points at those structures, and not their own minima or saddles. HSE06's rVV10 has our DFT code's own fitted damping. RPBE has no dispersion. Each value under energies includes the change that r²SCAN+rVV10 gave on a Γ-centred 3×3 k-mesh. The periodic cell is neutral, with one guest, and the sheet free-standing, with no substrate, metal film or field. Energies are static, with no zero-point or thermal terms, and with collinear spin and no spin–orbit coupling.", "search": "The learned potential PET-MAD-S 1.6 proposed the structures: it dropped the atom on up to ten spots of each face (or of one, where they're alike) and put it at 16 random places in the sheet, all within 2.8 Å of the cell's middle, and relaxed 3 ways through, of which 1 had its minima relaxed in DFT. The minima and tops given here were then relaxed in r²SCAN+rVV10, with every atom free and the cell fixed, the tops by a climbing elastic band. The atom was also dropped on any of the usual sites that those lacked in r²SCAN+rVV10 itself. The path is the lowest over all those hops, which may be joined through copies by symmetry. Hops that looked far lower than the highest weren't climbed. No path was tried on which the atom stays behind in place of one of the sheet's, so a lower route may exist. The landings and the path were chosen on the coarser k-mesh. In choosing the deepest minimum, one more within 0.15 eV of the lowest was also compared on the finer one.", "lab_check": "The barriers are unchecked, as we found no measured one for a metal's passage through a known opening. Against related measurements, mostly on supported sheets or bulk crystals, r²SCAN+rVV10 missed two of our marks. Taking a top under the free atom's energy plus 0.3 eV as passable, it gave 4 of 5 reported outcomes (3 of them inferred with DFT's help), but not the only one that was blocked, Au at bilayer silica. For K on graphene it gave a binding 46% (0.46 eV) stronger, and a height just over 7% lower, than those on graphite, against marks of 25% and 7%. It met our marks on 6 bond lengths in graphene's holes (1.2% off on average; 4 are EXAFS fits of N-doped carbon powders) and on adatoms' sites and magnetism (5 of 6 right, but not Co's site).", "known_errors": "The search can miss a lower path or minimum. A second one, with other random starts and twice the effort, moved 5 of 58 random cases' barriers by over 0.1 eV: one down by 0.4 eV (53%), and four up by 8 to 14%. Another learned potential led DFT to a barrier over 0.1 eV lower in 2 of 27 (by 4 to 5%), and to such a deeper minimum in 1 of 28 (by 7% of its binding). Cells about twice as large moved 10 barriers by 0.05 eV on average (1.5% of their mean, but 45% of the smallest), and their binding energies by up to 7%, though the cases that depend most on the k-mesh weren't among them. In 4 cases VASP, on the same structures, differed by up to 0.02 eV in the barrier (at most 8%) and up to 0.13 eV in the binding energy (29% of that one).", "definitions": "A minimum counts if the guest has pulled none of the sheet's atoms from its place, or else only where no other was found. A landing is the lowest such one that an atom dropped from that side relaxed into, which can lie within the sheet, or at which the proposed paths stopped at over 2.9 Å from the middle on that side, if the way from there has the same top. A barrier is the path's top over that landing, so it leaves out the energy to get away again afterwards. The binding energy is the free atom's and the empty sheet's, less that of the deepest minimum that counts, which needn't lie on the path. A height is over the sheet's middle plane, as that lies about the atom. The solid metal is bcc K. An atom is out of its place if it has lost over half of its bonds or, except at a landing, if the guest has taken its site. Such exchanges weren't searched for, and can lie much deeper.", "empty_sheet": {"cell": "Ga32Se32", "unstrained_lattice_constant_A": 3.751, "faces_are_alike": true, "widest_straight_channel_radius_to_the_nuclei_A": 2.17, "cell_moment_muB": {"r²SCAN+rVV10": 0.0, "HSE06+rVV10": 0.0, "rev-vdW-DF2": 0.0, "RPBE": 0.0}, "highest_filled_and_lowest_empty_level_from_the_upper_vacuum_eV": {"r²SCAN+rVV10": [-6.15, -3.47], "HSE06+rVV10": [-6.45, -3.37]}}, "free_atom_moment_muB": {"r²SCAN+rVV10": 1.0, "HSE06+rVV10": 1.0, "rev-vdW-DF2": 1.0, "RPBE": 1.0}, "energies": {"barrier_from_above_eV": {"r²SCAN+rVV10": 2.97, "HSE06+rVV10": 2.95, "rev-vdW-DF2": 2.85, "RPBE": 3.27}, "binding_energy_eV": {"r²SCAN+rVV10": 1.11, "HSE06+rVV10": 1.03, "rev-vdW-DF2": 1.26, "RPBE": 0.8}, "top_over_the_free_atom_eV": {"r²SCAN+rVV10": 1.86, "HSE06+rVV10": 1.92, "rev-vdW-DF2": 1.59, "RPBE": 2.47}, "deepest_minimum_over_the_solid_metal_eV": {"r²SCAN+rVV10": -0.19}, "top_over_the_solid_metal_eV": {"r²SCAN+rVV10": 2.78}}, "agreement": {"barrier_from_above": "The 4 functionals span 0.42 eV (14% of r²SCAN+rVV10's value), and agree on the sign.", "binding_energy": "The 4 functionals span 0.46 eV (41% of r²SCAN+rVV10's value), and agree on the sign.", "top_over_the_free_atom": "The 4 functionals span 0.88 eV (47% of r²SCAN+rVV10's value), and agree on the sign."}, "rates": {"about": "log₁₀ of the passages a second of an atom at the upper landing, by Arrhenius's law with an assumed, and not calculated, attempt frequency of 10¹³ per second. It leaves out getting away on the far side, and the atom's leaving by easier ways.", "at_100_C": {"r²SCAN+rVV10": -27.1, "HSE06+rVV10": -26.8, "rev-vdW-DF2": -25.5, "RPBE": -31.2, "spread_in_decades": 5.7}, "at_400_C": {"r²SCAN+rVV10": -9.2, "HSE06+rVV10": -9.1, "rev-vdW-DF2": -8.3, "RPBE": -11.5, "spread_in_decades": 3.1}}, "landing_from_above": {"height_A": 4.79, "nearest_neighbours_A": {"Se": [3.25, 3.25, 3.26]}, "guest_hirshfeld_moment_muB": 0.03, "guest_bader_charge_e": 0.87, "largest_move_of_a_sheet_atom_A": 0.06, "cell_moment_muB": {"r²SCAN+rVV10": 1.0, "HSE06+rVV10": 1.0, "rev-vdW-DF2": 0.86, "RPBE": 1.0}, "about_the_moments": "On the finer k-mesh r²SCAN+rVV10 gives the cell 0.0 μB, so these moments, and the splitting of any levels, come partly from the coarser one.", "highest_filled_and_lowest_empty_level_from_the_upper_vacuum_eV": {"r²SCAN+rVV10": [-2.44, -2.36], "HSE06+rVV10": [-2.55, -2.37]}}, "top_of_the_path": {"height_A": -0.0, "nearest_neighbours_A": {"Ga": [2.8, 2.8, 2.81, 2.81, 2.81, 2.81], "Se": [3.13, 3.13, 3.14, 3.14, 3.14, 3.14]}, "guest_hirshfeld_moment_muB": 0.0, "guest_bader_charge_e": 0.64, "largest_move_of_a_sheet_atom_A": 0.34, "cell_moment_muB": {"r²SCAN+rVV10": 1.0, "HSE06+rVV10": 1.0, "rev-vdW-DF2": 1.0, "RPBE": 1.0}, "about_the_moments": "On the finer k-mesh r²SCAN+rVV10 gives the cell 0.34 μB, so these moments, and the splitting of any levels, come partly from the coarser one.", "highest_filled_and_lowest_empty_level_from_the_upper_vacuum_eV": {"r²SCAN+rVV10": [-3.8, -3.67], "HSE06+rVV10": [-3.81, -3.6]}, "energy_of_bending_the_sheet_alone_eV": 1.48}, "path": {"about": "From above to below, in r²SCAN+rVV10, without the finer mesh. Energies count from the landing from above, and the images' include the smearing's entropy.", "steps": [{"minimum_eV": 0.0, "height_A": 4.79, "nearest_neighbours_A": {"Se": [3.25, 3.25, 3.26]}}, {"hop": "climbed", "top_eV": "at one of its ends", "images_height_A": [4.79, 4.85, 4.75, 3.9, 2.41, 1.31, 0.68, 0.19, -0.0], "images_eV": [0.0, 0.03, 0.24, 1.32, 2.81, 2.72, 2.72, 2.67, 2.93], "images_cell_moment_muB": [1.0, 1.0, 1.0, 1.0, 1.0, 1.0, 1.0, 1.0, 1.0], "its_dips_relaxed": [{"minimum_eV": 2.67, "height_A": 0.22, "nearest_neighbours_A": {"Ga": [2.81, 2.82, 2.84, 2.85, 2.92, 2.95], "Se": [3.03, 3.06, 3.17, 3.2, 3.39, 3.4]}}]}, {"minimum_eV": 2.93, "height_A": -0.0, "nearest_neighbours_A": {"Ga": [2.8, 2.8, 2.81, 2.81, 2.81, 2.81], "Se": [3.13, 3.13, 3.14, 3.14, 3.14, 3.14]}}, {"hop": "a copy of another by symmetry", "top_eV": "at one of its ends", "images_height_A": [0.0, -0.19, -0.68, -1.31, -2.41, -3.9, -4.75, -4.85, -4.79], "images_eV": [2.93, 2.67, 2.72, 2.72, 2.81, 1.32, 0.24, 0.03, 0.0], "images_cell_moment_muB": [1.0, 1.0, 1.0, 1.0, 1.0, 1.0, 1.0, 1.0, 1.0], "its_dips_relaxed": [{"minimum_eV": 2.67, "height_A": -0.22, "nearest_neighbours_A": {"Ga": [2.81, 2.82, 2.84, 2.85, 2.92, 2.95], "Se": [3.03, 3.06, 3.17, 3.2, 3.39, 3.4]}}]}, {"minimum_eV": 0.0, "height_A": -4.79, "nearest_neighbours_A": {"Se": [3.25, 3.25, 3.26]}}]}, "structures": {"about": "Cartesian positions in Å, from r²SCAN+rVV10, of the guest and of 24 of the sheet's atoms about its way.", "cell": [[15.003, 0.0, 0.0], [-7.501, 12.993, 0.0], [0.0, 0.0, 19.0]], "empty": ["Ga 0.00 2.17 1.22", "Ga 0.00 2.17 -1.22", "Se 1.88 1.08 2.37", "Se 1.88 1.08 -2.37", "Se 0.00 4.33 2.37", "Se 0.00 4.33 -2.37", "Ga 1.88 -1.08 1.22", "Ga 1.88 -1.08 -1.22", "Se 3.75 -2.17 2.37", "Se 3.75 -2.17 -2.37", "Ga 3.75 2.17 1.22", "Ga 3.75 2.17 -1.22", "Se -3.75 -2.17 2.37", "Se -3.75 -2.17 -2.37", "Ga -3.75 2.17 1.22", "Ga -3.75 2.17 -1.22", "Se -1.88 1.08 2.37", "Se -1.88 1.08 -2.37", "Ga 0.00 -4.33 1.22", "Ga 0.00 -4.33 -1.22", "Ga -1.88 -1.08 1.22", "Ga -1.88 -1.08 -1.22", "Se 0.00 -2.17 2.37", "Se 0.00 -2.17 -2.37"], "landing_from_above": ["K 0.00 0.00 4.76", "Ga 0.00 2.19 1.17", "Ga 0.00 2.17 -1.26", "Se 1.88 1.08 2.33", "Se 1.88 1.09 -2.38", "Se 0.00 4.32 2.38", "Se 0.00 4.35 -2.38", "Ga 1.90 -1.09 1.18", "Ga 1.88 -1.09 -1.25", "Se 3.75 -2.16 2.38", "Se 3.76 -2.17 -2.38", "Ga 3.80 2.20 1.22", "Ga 3.76 2.17 -1.22", "Se -3.75 -2.16 2.38", "Se -3.76 -2.17 -2.38", "Ga -3.80 2.20 1.22", "Ga -3.76 2.17 -1.23", "Se -1.88 1.08 2.33", "Se -1.88 1.09 -2.38", "Ga 0.00 -4.39 1.22", "Ga 0.00 -4.34 -1.23", "Ga -1.90 -1.10 1.17", "Ga -1.88 -1.09 -1.26", "Se 0.00 -2.17 2.33", "Se 0.00 -2.17 -2.38"], "top_of_the_path": ["K 0.00 -0.01 0.00", "Ga 0.00 2.49 1.27", "Ga 0.00 2.49 -1.30", "Se 1.88 1.08 2.27", "Se 1.88 1.09 -2.27", "Se 0.00 4.50 2.55", "Se 0.00 4.52 -2.56", "Ga 2.16 -1.26 1.29", "Ga 2.17 -1.24 -1.28", "Se 3.92 -2.26 2.56", "Se 3.91 -2.26 -2.56", "Ga 3.78 2.18 1.21", "Ga 3.78 2.18 -1.21", "Se -3.92 -2.25 2.56", "Se -3.90 -2.26 -2.56", "Ga -3.78 2.18 1.21", "Ga -3.78 2.18 -1.21", "Se -1.88 1.08 2.27", "Se -1.88 1.09 -2.27", "Ga 0.00 -4.36 1.22", "Ga 0.00 -4.36 -1.21", "Ga -2.16 -1.26 1.29", "Ga -2.17 -1.24 -1.28", "Se 0.00 -2.17 2.28", "Se 0.00 -2.16 -2.26"]}, "run_times": ["relaxation with r²SCAN+rVV10 in our DFT code (4 atoms): 10 s on 8 vCPUs (AMD EPYC).", "starting structures, relaxed by the learned potential PET-MAD-S 1.6 (64 atoms): 26 s on 4 vCPUs (AMD EPYC).", "r²SCAN+rVV10 relaxations in our DFT code, with searches for lower electronic states, 9 runs (64 to 65 atoms): 40 to 599 s each on 16 vCPUs (AMD EPYC, Intel Xeon).", "a search for resting places and paths, by the learned potential PET-MAD-S 1.6 (65 atoms): 764 s on 8 vCPUs (AMD EPYC).", "r²SCAN+rVV10 climbing elastic band in our DFT code, with a search for lower electronic states at its top (65 atoms): 1,386 s on 16 vCPUs (Intel Xeon).", "single points in our DFT code, with searches for lower electronic states, by r²SCAN+rVV10, rev-vdW-DF2, RPBE, 5 runs (1 to 65 atoms): 61 to 560 s each on 16 vCPUs (AMD EPYC, Intel Xeon, Intel Xeon 6975P-C).", "HSE06+rVV10 single point in our DFT code, started from r²SCAN+rVV10's, with searches for lower electronic states, 2 runs (65 atoms): 28 to 29 s each on one H100.", "single points in our DFT code, with searches for lower electronic states, by r²SCAN+rVV10 (64 atoms): 45 s on 16 vCPUs (AMD EPYC).", "HSE06+rVV10 single point in our DFT code, started from r²SCAN+rVV10's, with searches for lower electronic states, 2 runs (1 to 64 atoms): 13 to 24 s each on one H200.", "r²SCAN+rVV10 relaxation of the solid metal in our DFT code (1 atoms): 17 s on 8 vCPUs (AMD EPYC)."]}